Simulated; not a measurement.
{"reaction": "TeMe(vinyl) → TeMe + vinyl", "what": "Loss of vinyl from methyl(vinyl)tellurium as a radical, in the gas", "ligands": {"Me": "methyl", "vinyl": "vinyl"}, "about": "Each species is calculated as one uncharged molecule in vacuum, in its lowest form found, whatever its form in a real solid, liquid or vapour. Molecules are chosen to fill series, and some have never been made.", "series": ["Loss of vinyl from MMe(vinyl) as a radical, in the gas", "Loss of X from TeMeX as a radical, in the gas", "Loss of vinyl from Te(vinyl)Z as a radical, in the gas"], "method": {"program": "Our DFT code, in Gaussian basis sets, with all electrons and scalar relativity (X2C).", "structures": "Shapes, conformers and spins were searched with the learned potential OrbMol-v2. The lowest few of each spin were then relaxed in PBE0-D3(BJ), which also gave the harmonic vibrations. That used x2c-TZVPPall on C and H, and the energies' basis on other atoms.", "energies": "Single points on those structures, each with a search for lower electronic states, in x2c-TZVPPall (quadruple zeta from K on) with added diffuse functions, and with no counterpoise correction. Open shells are unrestricted, and so is a singlet where that lowers it. Each species has the spin that is lowest in ωB97M-V, which is the main method. ωB97M(2) is a double hybrid.", "CCSD(T)": "On restricted Hartree–Fock orbitals, in x2c-TZVPPall, plus MP2's change on going to x2c-QZVPPall with added diffuse functions. Hf to Hg instead have cc-pwCVTZ-PP and cc-pwCVQZ-PP, with core potentials. The valence is correlated, with any shells just under it, and the rest is frozen. It isn't extrapolated to a complete basis.", "ωB97M-V in PySCF": "A repeat in a second code, PySCF, on the same structures, in def2-TZVPPD, which has core potentials beyond Kr and otherwise no relativity.", "thermal_terms": "An ideal gas at 1 bar, of rigid rotors with PBE0-D3(BJ)'s unscaled harmonic vibrations. The entropy of modes under about 100 cm⁻¹ is damped by Grimme's formula. Only one conformer counts, so entropies and free energies of floppy molecules are rough. All the methods share these terms, and the spin–orbit shift.", "charges_and_bond_orders": "Intrinsic charges and spin populations come from our DFT code's own form of intrinsic atomic orbitals, and bond orders are Wiberg–Mayer indices in similar orbitals.", "spin_orbit_coupling": "Its shift is that of self-consistent two-component PBE0, in a triple-zeta basis with spin–orbit core potentials on heavy atoms. A light degenerate radical has its first-order lowering instead, and a free F, Cl or Br atom has its hydride's shift plus that lowering (an atom's from our DFT code's built-in PBE atom)."}, "check_against_measurements": "This reaction counts as unchecked, as the check had too few cases like it. On 36 measured main-group bond enthalpies (nearly all to H, halogens or alkyls, and none of them to Ga or In), ωB97M-V is off by a mean of 10 kJ/mol (3.1%), and passes the marks that were set beforehand.", "check_of_the_search": "Of 139 random reactions that were searched again, with 2.5 times the effort and other random starts, 0 of 263 species and 2 of 32 saddles came out over 4 kJ/mol lower. The largest fall in a barrier was 41 kJ/mol (13%). The reaction enthalpies moved by a mean of 0.1 kJ/mol (0.04%). That leaves out 1 whose repeat hadn't ended.", "doubts": ["TeMe has a degenerate ground state, whose spin–orbit lowering (about 22 kJ/mol to first order) is treated only roughly, and may be missed in part or wholly. Every method shares that error."], "products_less_reactants": {"enthalpy_at_298_K_kJ_per_mol": {"ωB97M-V": 254.4, "PBE0-D3(BJ)": 257.4, "r²SCAN-D4": 243.5, "ωB97M(2)": 265.4, "CCSD(T)": 260.8, "ωB97M-V in PySCF": 253.5}, "agreement": "The 6 values agree on its sign. They span 22 kJ/mol, or 9% of ωB97M-V's.", "its_parts_kJ_per_mol": {"ωB97M-V electronic energy": 293.6, "spin–orbit shift": -23.7, "PBE0-D3(BJ) zero-point energy": -19.3, "heating to 298 K": 3.8}, "PBE0-D3(BJ)_entropy_at_298_K_J_per_mol_K": 165, "ωB97M-V_Gibbs_energy_at_1_bar_kJ_per_mol": {"298 K": 205, "500 K": 172, "700 K": 138}, "D3(BJ)_dispersion's_part_of_PBE0's_value_kJ_per_mol": 9.7}, "the_broken_bond_in_PBE0-D3(BJ)": {"ligand": "vinyl", "distances_Å": {"Te–C": 2.083}, "bond_order": 1.03, "relaxed_force_constant_N_per_m": 247, "ligand's_intrinsic_charge_e": -0.23, "ligand's_Bader_charge_e": -0.32, "electronic_energy_to_part_the_unrelaxed_fragments_kJ_per_mol": 310, "their_relaxation_afterwards_kJ_per_mol": {"the rest": 0, "the ligand": -14}}, "ceilings_on_the_rate": {"method": "A rough ceiling, as no path was searched: the equilibrium constant, times the rate at which the two products would rejoin if every collision of hard spheres 5 Å across did so, and at most kT/h. A barrier to rejoining, a change of spin or the need to line up makes the real rate lower, perhaps by powers of ten. It's the forward rate alone, in the high-pressure limit, so a small molecule at a reactor's pressure can be far slower, and a surface far faster. The rates aren't checked against measurements, and an error of 10 kJ/mol changes one 8-fold at 300 °C. The methods share their entropies, whose error can be tenfold too, and isn't in the spread.", "200 °C": {"log10_of_the_rate_per_s": {"ωB97M-V": -9.5, "PBE0-D3(BJ)": -9.9, "r²SCAN-D4": -8.3, "ωB97M(2)": -10.7, "CCSD(T)": -10.2}, "spread_across_methods_in_powers_of_ten": 2.4, "in_ωB97M-V": {"set_by": "the products' parting", "ΔH_kJ_per_mol": 254, "log10_of_the_prefactor_of_exp(−ΔH/RT)_per_s": 18.5}}, "300 °C": {"log10_of_the_rate_per_s": {"ωB97M-V": -4.7, "PBE0-D3(BJ)": -4.9, "r²SCAN-D4": -3.7, "ωB97M(2)": -5.7, "CCSD(T)": -5.2}, "spread_across_methods_in_powers_of_ten": 2.0, "in_ωB97M-V": {"set_by": "the products' parting", "ΔH_kJ_per_mol": 253, "log10_of_the_prefactor_of_exp(−ΔH/RT)_per_s": 18.4}}, "400 °C": {"log10_of_the_rate_per_s": {"ωB97M-V": -1.3, "PBE0-D3(BJ)": -1.5, "r²SCAN-D4": -0.4, "ωB97M(2)": -2.1, "CCSD(T)": -1.7}, "spread_across_methods_in_powers_of_ten": 1.7, "in_ωB97M-V": {"set_by": "the products' parting", "ΔH_kJ_per_mol": 252, "log10_of_the_prefactor_of_exp(−ΔH/RT)_per_s": 18.3}}}, "species": [{"species": "TeMe(vinyl)", "name": "methyl(vinyl)tellurium", "formula": "C3H6Te", "spin": "singlet", "starts_relaxed": {"by the learned potential": 32, "by DFT, until clearly higher": 2}, "in_PBE0-D3(BJ)": {"bonds_to_the_centre": [{"ligand": "Me", "count": 1, "distances_Å": {"Te–C": 2.128}, "bond_order": 1.0, "relaxed_force_constant_N_per_m": 227, "ligand's_intrinsic_charge_e": -0.14}, {"ligand": "vinyl", "count": 1, "distances_Å": {"Te–C": 2.083}, "bond_order": 1.03, "relaxed_force_constant_N_per_m": 247, "ligand's_intrinsic_charge_e": -0.23}], "angles_degrees": {"C–Te–C": [96]}, "centre's_charge_e": {"intrinsic": 0.36, "Bader": 0.52}, "dipole_moment_D": 0.97, "highest_filled_level_eV": -5.76, "orbital_gap_eV": 5.1, "zero_point_energy_kJ_per_mol": 206.5, "entropy_at_298_K_J_per_mol_K": 332, "strongest_harmonic_infrared_bands_[cm⁻¹,km/mol]": [[532, 21], [844, 15], [920, 37], [1000, 15], [1649, 41]], "atoms_Å": "Te 0.000 0.000 0.000; C 0.667 -0.187 -2.012; H 0.126 -0.992 -2.505; H 0.450 0.758 -2.507; H 1.738 -0.373 -2.028; C 1.145 -2.845 -0.164; C 0.566 -1.917 0.587; H 1.392 -2.689 -1.207; H 1.396 -3.813 0.255; H 0.337 -2.116 1.629"}}, {"species": "TeMe", "name": "methyltellurium", "formula": "CH3Te", "spin": "doublet", "⟨S²⟩_in_ωB97M-V": 0.753, "starts_relaxed": {"by the learned potential": 16, "by DFT, until clearly higher": 3}, "in_PBE0-D3(BJ)": {"bonds_to_the_centre": [{"ligand": "Me", "count": 1, "distances_Å": {"Te–C": 2.135}, "bond_order": 1.03, "relaxed_force_constant_N_per_m": 219, "ligand's_intrinsic_charge_e": -0.12}], "centre's_charge_e": {"intrinsic": 0.12, "Bader": 0.19}, "centre's_intrinsic_spin_population": 1.0, "dipole_moment_D": 1.29, "highest_filled_level_eV": -5.91, "orbital_gap_eV": 2.19, "zero_point_energy_kJ_per_mol": 91.1, "entropy_at_298_K_J_per_mol_K": 263, "strongest_harmonic_infrared_bands_[cm⁻¹,km/mol]": [[441, 16], [544, 4], [1250, 7], [1456, 10], [3070, 5]], "atoms_Å": "Te 0.000 0.000 0.000; C -0.967 1.304 1.387; H -1.546 2.053 0.854; H -0.231 1.764 2.041; H -1.639 0.683 1.980"}}, {"species": "vinyl", "name": "vinyl radical", "formula": "C2H3", "smiles": "[CH]=C", "spin": "doublet", "⟨S²⟩_in_ωB97M-V": 0.762}], "run_times": ["search over shapes, conformers and spins, with the learned potential OrbMol-v2, 3 runs (5 to 10 atoms): 14 to 36 s each on 4 vCPUs (AMD EPYC).", "PBE0-D3(BJ) relaxations and vibrations, in our DFT code, 3 runs (5 to 10 atoms): 19 to 144 s each on 4 vCPUs (AMD EPYC).", "single points in four functionals, with PBE0's charges and bond orders, in our DFT code, 3 runs (5 to 10 atoms): 16 to 72 s each on 4 vCPUs (AMD EPYC).", "PBE0 single points without and with spin–orbit coupling, in our DFT code, 3 runs (5 to 10 atoms): 5 to 15 s each on 4 vCPUs (AMD EPYC).", "CCSD(T) in a triple-zeta basis, and MP2 in a quadruple-zeta one, in our DFT code (10 atoms): 28 s on 16 vCPUs (AMD EPYC).", "CCSD(T) in a triple-zeta basis, and MP2 in a quadruple-zeta one, in our DFT code (5 atoms): 40 s on 8 vCPUs (AMD EPYC).", "CCSD(T) in a triple-zeta basis, and MP2 in a quadruple-zeta one, in our DFT code (5 atoms): 8 s on 4 vCPUs (AMD EPYC).", "PBE0-D3(BJ) single points of the two unrelaxed fragments, in our DFT code (5 atoms): 10 s on 4 vCPUs (AMD EPYC)."]}